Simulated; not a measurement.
{"formula": "Y4InCBi", "space_group": "Cmcm", "property": "Bader charges", "method": {"name": "r²SCAN, with Bader's analysis of the density", "program": "our DFT code", "known_error": "In our tests on over 100 crystals, our DFT code's and VASP's mean charges of an element differed by 0.01 e in the median, and by about 0.3 e at most, in perchlorates, where our DFT code's match a calculation with all the electrons."}, "notes": ["A Bader charge is not an oxidation state: in a salt it's usually smaller, and in an alloy it also counts how the atoms share the space.", "Our own script averages the atoms' charges, and gives any maximum of the density on a bond between two like atoms of a non-metal or metalloid to those atoms.", "Electrons between the atoms, as in an electride, count as an atom's unless the density has a maximum there.", "The values leave out spin–orbit coupling."], "structure": {"cell": {"a": 6.814, "b": 16.021, "c": 6.815}, "sites": [["Y", "4c", 0, 0.0888, 0.25], ["Y", "4c", 0, 0.4055, 0.25], ["Y", "8d", 0.25, 0.25, 0], ["In", "4c", 0, 0.8888, 0.25], ["C", "4c", 0, 0.2513, 0.25], ["Bi", "4c", 0, 0.6069, 0.25]], "relaxed_in": "r²SCAN", "starting_structure": "a calculated one from the Alexandria database"}, "values": {"mean_charges_e": {"Y": 1.62, "In": -2.23, "C": -2.32, "Bi": -1.91}, "mean_basin_volumes_Å3": {"Y": 17.7, "In": 48.4, "C": 18.7, "Bi": 48.1}}, "ground_state": {"method": "r²SCAN", "program": "our DFT code", "energy_above_hull_meV_per_atom": 59, "magnetic_order": "none"}, "run_times": {"this_property": ["Our DFT code, r²SCAN single point with Bader charges (14 atoms, 270 k-points): 13 s on 16 vCPUs (AMD EPYC)."]}}